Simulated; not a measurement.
{"formula": "Rb2NaAsBr6", "space_group": "P2_1/c", "property": "orbital make-up of the electronic states", "method": {"name": "r²SCAN+rVV10, with Löwdin's projections of the states", "program": "our DFT code", "known_error": "In our tests on 61 crystals, our DFT code and VASP agreed within 0.05 eV on a centre and 1 point on a share nine times in ten, but another choice of orbitals often changes a share by 10 to 60% of itself, and typically moves a centre by 0.1 eV, or by 0.3 for an early metal's d and 0.7 for a metal's p."}, "notes": ["Our DFT code projects the states on free atoms' orbitals, made orthogonal by Löwdin's method, and our own script averages over energy, so counts and shares are approximate.", "A shell's centre is the mean energy of the middle 80% of its filled states, over all its element's atoms, and its marks are the means around their 10% and 90% points. Its count includes its share of the bonds, so a formally empty shell has one too.", "Energies are from the valence-band top, and states are counted down to −17 eV. A shell may have gaps between its marks, so its centre is a mean and needn't be a level. Weight in a distant band can pull a mark far out, and the centre too.", "The shares of the highest filled and the lowest empty state are means over any states that are degenerate with them. Those within 0.3 eV can differ, since a flatter band nearby can outweigh that state.", "The rest of the states lies in shells that aren't named, such as most elements' outer s, or in no orbital, as between the atoms. Most metals' empty p shells aren't projected on, so their neighbours' counts and shares take in part of that weight.", "These states are calculated without spin–orbit coupling, which would split Br 4p and Rb 4p.", "The remaining notes are on the crystal's structure and ground state.", "The gap of a halide in r²SCAN+rVV10 is typically 25 to 35% too narrow, by our tests."], "structure": {"cell": {"a": 7.546, "b": 7.737, "c": 13.296, "beta": 124.8}, "sites": [["Rb", "4e", 0.2687, 0.0597, 0.7505], ["Na", "2a", 0, 0, 0], ["As", "2d", 0.5, 0, 0.5], ["Br", "4e", 0.1976, -0.0013, 0.2611], ["Br", "4e", 0.2465, 0.6921, 0.0336], ["Br", "4e", 0.3381, 0.2144, 0.0285]], "relaxed_in": "r²SCAN+rVV10", "starting_structure": "a calculated one from the Alexandria database"}, "values": {"filled_shells": {"Rb 4p": {"electrons_per_atom": 6.0, "centre_eV": -9.28, "lower_mark_eV": -9.3, "upper_mark_eV": -9.2}, "As 4s": {"electrons_per_atom": 2.0, "centre_eV": -9.25, "lower_mark_eV": -14.2, "upper_mark_eV": -0.3}, "As 4p": {"electrons_per_atom": 2.4, "centre_eV": null, "lower_mark_eV": null, "upper_mark_eV": -3.4}, "Br 4p": {"electrons_per_atom": 5.5, "centre_eV": -1.38, "lower_mark_eV": -3.3, "upper_mark_eV": -0.5}}, "shares_within_0.3_eV_of_the_valence_band_top_percent": {"Br 4p": 84, "As 4s": 15, "the rest": 1}, "shares_within_0.3_eV_of_the_conduction_band_bottom_percent": {"As 4p": 54, "Br 4p": 26, "the rest": 20}, "shares_of_the_highest_filled_state_percent": {"Br 4p": 83, "As 4s": 16, "the rest": 1}, "shares_of_the_lowest_empty_state_percent": {"As 4p": 54, "Br 4p": 22, "the rest": 24}}, "ground_state": {"method": "r²SCAN+rVV10", "program": "our DFT code", "energy_above_hull_meV_per_atom": 28, "magnetic_order": "none"}, "notes_on_the_results": {"notes": ["Part of As 4p lies far down, among the s bands, which pull its lower mark down to −11.9 eV, and can pull its centre too, which comes out at −4.32 eV, so neither is given as a value.", "The highest energy at which Rb 4p holds most of the states is −9.19 eV, and the next band begins 5.10 eV above that."]}, "run_times": {"this_property": ["Our DFT code, r²SCAN+rVV10 single point with density of states (20 atoms, 48 k-points, 280-point k-mesh for the density of states): 66 s on 16 vCPUs (Intel Xeon)."]}}